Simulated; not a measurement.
{"formula": "SrCa5Ag6", "space_group": "P2/m", "property": "orbital make-up of the electronic states", "method": {"name": "r²SCAN, with Löwdin's projections of the states", "program": "our DFT code", "known_error": "In our tests on 61 crystals, our DFT code and VASP agreed within 0.05 eV on a centre and 1 point on a share nine times in ten, but another choice of orbitals often changes a share by 10 to 60% of itself, and typically moves a centre by 0.1 eV, or by 0.3 for an early metal's d and 0.7 for a metal's p."}, "notes": ["Our DFT code projects the states on free atoms' orbitals, made orthogonal by Löwdin's method, and our own script averages over energy, so counts and shares are approximate.", "A shell's centre is the mean energy of the middle 80% of its filled states, over all its element's atoms, and its marks are the means around their 10% and 90% points. Its count includes its share of the bonds, so a formally empty shell has one too.", "Energies are from the Fermi level, and states are counted down to −12 eV. A shell may have gaps between its marks, so its centre is a mean and needn't be a level. Weight in a distant band can pull a mark far out, and the centre too.", "Densities of states are of both spins, and are converged to about 5%, except beside narrow peaks and in dips. Those at the Fermi level are averaged over about 0.1 eV, so beside a steep edge they take in its tail.", "The empty d shells of Sr and Ca are projected on for the shares, and not for the counts.", "The d shells of Sr and Ca are wide enough to take in part of the neighbours' states, so their weight at the Fermi level can be too high."], "caution": "Some of these results are doubtful; see the notes after them.", "structure": {"cell": {"a": 5.27, "b": 7.421, "c": 8.311, "beta": 107.87}, "sites": [["Sr", "1a", 0, 0, 0], ["Ca", "1b", 0, 0.5, 0], ["Ca", "2m", 0.3326, 0, 0.6638], ["Ca", "2n", 0.335, 0.5, 0.6682], ["Ag", "2j", 0.5, 0.2646, 0], ["Ag", "4o", 0.1691, 0.2585, 0.3421]], "relaxed_in": "r²SCAN", "starting_structure": "a calculated one from the Alexandria database"}, "values": {"filled_shells": {"Ag 4d": {"electrons_per_atom": 9.9, "centre_eV": -5.03, "lower_mark_eV": -5.3, "upper_mark_eV": -4.7}}, "states_at_the_fermi_level_per_eV_per_atom": 0.81, "mean_states_per_eV_per_atom_in_ranges_from_the_fermi_level": {"−1.5 to 0 eV": 0.34, "−0.3 to 0 eV": 0.65, "0 to 0.3 eV": 0.77, "0 to 1.5 eV": 0.62}, "shares_at_the_fermi_level_percent": {"Ca 3d": 44, "Sr 4d": 13, "Ag 4d": 2, "the rest": 41}, "states_at_the_fermi_level_per_eV_per_atom_of_its_element": {"Sr 4d": 1.23, "Ca 3d": 0.86, "Ag 4d": 0.033}}, "ground_state": {"method": "r²SCAN", "program": "our DFT code", "energy_above_hull_meV_per_atom": 41, "magnetic_order": "none"}, "notes_on_the_results": {"notes": ["Within 1.5 eV of the Fermi level the density of states, per eV and atom and averaged over about 0.1 eV, is highest (0.81) at the Fermi level. Within 1.5 eV of the Fermi level it is lowest (0.21) at −1.15 eV.", "The rest of the states lies in shells that aren't named, such as most elements' outer s, or in no orbital, as between the atoms. At the Fermi level it is so large that the named shells are a poor description. Most metals' empty p shells aren't projected on, so their neighbours' counts and shares take in part of that weight."]}, "run_times": {"this_property": ["Our DFT code, r²SCAN single point with density of states, 2 runs (12 atoms, 175 k-points, 1,053-point k-mesh for the density of states): 48 to 51 s each on 16 vCPUs (AMD EPYC).", "Of these, the runs added for the analysis of the shells (methods run: r²SCAN) used 14 vCPU-minutes.", "Of these, the runs added for the analysis of the Fermi level (methods run: r²SCAN) used 13 vCPU-minutes.", "A calculation may also rest on runs that weren't added for it."]}}